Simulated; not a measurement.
{"material": "amorphous SiO₂/largely crystalline HfO₂ with an oxide layer of 75% Sr and 25% Pr", "family": "dipole layers between amorphous silica and largely crystalline hafnia", "design": {"dopant": "Sr", "codopant": "Pr", "share": 25}, "added_cations_1e14_per_cm2": {"Pr": 1.81, "Sr": 5.44}, "method": "Learned potentials made this structure. NEP89 quenched the two films, and PET-MAD relaxed them, and then, with every mass set to 25 u, melted the middle of the stack at 5000 K, held it at 3200 K for 4.5 ps, cooled it to 1400 K in 9 ps and then to 100 K, and relaxed it. r²SCAN in our DFT code at 500 eV (PAW, Γ point, dipole correction) then relaxed it for up to 12 steps, towards 0.12 eV/Å. Atoms tagged 0 stayed where the potentials put them, and those tagged 2 moved as one body. The undoped stacks' and crystalline oxides' values were calculated beforehand in our DFT code, with the same PAW files. A threshold shift is the vacuum step of a blank, which is the same stack with a layer of HfO₂, less this stack's. The learned potential is poor for open 4f shells, so it melted La in place of Pr, and only the DFT relaxation tells the two apart. There Pr is trivalent, with its 4f electrons held in the core, so their levels are left out of the gap.", "check_against_measurements": "This method missed its check: for six elements, differences between mean shifts were 0.32 V off, where 0.25 was allowed and predicting no change gives 0.44. That supports a large change's direction, and not its size. The other quantities are unchecked. No measured shift was compared for Pr. Measured with Sr alone, in other stacks: the most negative of five caps of unknown dose (Kirsch et al., Applied Physics Letters, 2008), whose shifts were 0.25 to 0.6 V in size (Sivasubramani et al., VLSI Symposium 2007).", "limits": "There is no silicon channel, gate metal or fixed charge, and the layer was put at the interface by hand. The potentials have no explicit long-range electrostatics. PET-MAD's energies favour large dipoles more than r²SCAN's do, so it probably exaggerates differences between layers. The slab's free faces can set its gap. The melt's height is fixed by an assumed volume for each oxide, which the added thickness mostly repeats.", "note": "This is one small glass. Its step scatters from glass to glass by 0.6 to 1.2 V, depending on the layer, so only the mean of many is a prediction. A state's shares are as our DFT code divides it among the atoms, and another division would give other shares.", "caution": "Some of these results are doubtful; see the notes after them.", "zero_of_the_shifts": "The blank only adds HfO₂ to HfO₂, which should shift nothing, yet its vacuum step lies 0.26 ± 0.05 V from that of the stack with no layer, for an unknown cause. So the zero of these shifts is unsure by about that much, and those from the blank were mostly more negative than the measured ones.", "threshold_shift_of_all_cells_V": {"mean": -0.888, "standard_error": 0.077, "cells": 127, "mean_from_the_stack_with_no_layer": -0.621}, "r2SCAN": {"vacuum_step_hafnia_less_silica_eV": -1.056, "slab_gap_eV": 3.794, "highest_filled_state_shares": {"Si": 0.04, "O": 0.95, "Hf": 0.0, "Sr": 0.01, "Pr": 0.0}, "lowest_empty_state_shares": {"Si": 0.0, "O": 0.39, "Hf": 0.6, "Sr": 0.0, "Pr": 0.0}, "threshold_shift_V": -0.728, "largest_force_left_eV_per_angstrom": 0.104, "dopants": {"Pr": {"effective_coordination_number": 4.83, "oxygen_bond_angstrom": 2.408, "share_of_its_oxygens_on_Si": 0.73, "share_of_its_oxygens_on_Hf": 0.27}, "Sr": {"effective_coordination_number": 5.28, "oxygen_bond_angstrom": 2.501, "share_of_its_oxygens_on_Si": 0.59, "share_of_its_oxygens_on_Hf": 0.44}}, "Si_O_Si_bridges": 41, "oxygens_on_one_Si": 14, "O_O_bonds": 0}, "structure_from_the_learned_potentials": {"cell_angstrom": [10.5, 10.5, 29.0], "elements": "Si Si Si O O Si O Si O O O O O Si O Si O Si O O O Si O O Si O O O O O Si Si Si O Si Si O Si O O O O Si O Si O O O O O Si Si O O O Si Si O O O Si O O Si O O O O O O O O O O Hf O Hf Hf Hf O O Hf O O O O O O Hf Hf O Hf Hf O O Hf Hf O O Hf Hf Hf O O O Hf O Hf O Hf Hf O O O O O Hf O O Hf O O O O O O O O O O Hf O O O O O Hf O O Hf O O O Hf O Sr Sr O O O Pr O Sr Pr Sr Sr O O O Sr O", "tags": "01111111100001010101110111110010001100111110011111000000000100001001011121112222112112211221212212122121211122121112112211112121121122212122222111111111111111111", "positions_angstrom": [[6.223, 4.49, 6.485], [6.171, 4.288, 9.58], [8.397, 2.582, 10.731], [2.685, 4.138, 11.676], [8.333, 7.596, 16.931], [1.71, 5.189, 10.9], [1.026, 4.832, 9.398], [9.614, 8.641, 16.784], [4.6, 10.427, 12.8], [4.187, 0.811, 5.835], [7.568, 8.087, 5.936], [6.368, 3.982, 8.013], [7.666, 4.291, 5.737], [3.436, 7.576, 11.156], [9.73, 7.758, 7.418], [4.31, 4.106, 11.863], [4.166, 2.169, 8.029], [4.069, 1.126, 11.9], [9.373, 4.705, 7.672], [8.624, 2.455, 12.277], [0.325, 1.539, 13.486], [1.211, 0.544, 12.623], [4.89, 8.663, 6.29], [0.283, 7.983, 11.021], [7.491, 9.022, 11.874], [6.87, 5.746, 9.724], [0.49, 5.43, 11.922], [6.866, 10.104, 10.796], [3.679, 10.112, 8.128], [10.27, 10.38, 7.145], [7.442, 0.09, 9.342], [9.988, 9.17, 8.159], [6.169, 7.696, 6.745], [6.127, 0.39, 8.31], [6.328, 7.265, 9.859], [5.469, 9.663, 13.972], [9.416, 6.224, 5.388], [9.2, 7.764, 5.883], [9.478, 3.589, 9.974], [4.62, 8.653, 14.892], [2.758, 8.986, 10.738], [0.503, 7.822, 17.03], [1.17, 9.177, 10.429], [8.571, 9.499, 8.836], [10.389, 3.931, 8.684], [4.932, 7.564, 10.513], [8.365, 1.365, 9.648], [6.947, 3.262, 10.494], [2.617, 6.415, 10.378], [2.549, 1.383, 12.229], [9.216, 4.729, 6.042], [3.746, 9.859, 6.508], [6.428, 7.874, 8.369], [5.076, 3.48, 5.88], [2.205, 9.547, 5.968], [0.645, 10.102, 5.812], [0.906, 2.618, 6.142], [0.977, 9.071, 8.779], [0.717, 1.18, 5.34], [4.74, 4.402, 10.296], [3.995, 2.358, 6.409], [5.842, 6.102, 6.447], [2.51, 2.918, 6.016], [4.596, 0.791, 8.791], [4.399, 0.926, 10.342], [0.59, 2.769, 7.762], [10.373, 3.712, 5.466], [0.701, 0.09, 11.088], [10.183, 8.895, 5.117], [8.889, 9.335, 12.511], [4.767, 2.569, 12.287], [3.399, 7.267, 12.702], [9.722, 4.726, 22.061], [9.765, 5.72, 18.401], [7.825, 6.646, 18.75], [3.384, 2.653, 18.652], [0.972, 0.591, 22.354], [6.221, 8.5, 23.451], [2.717, 3.253, 23.453], [6.221, 9.974, 22.062], [0.784, 3.033, 16.299], [9.766, 4.266, 19.851], [6.221, 2.001, 21.868], [3.166, 4.304, 14.949], [3.054, 7.659, 18.62], [4.469, 1.956, 23.826], [0.971, 1.962, 23.826], [4.418, 10.296, 20.189], [2.602, 3.409, 16.572], [9.721, 3.255, 23.454], [2.722, 9.976, 22.068], [9.692, 9.417, 20.008], [6.218, 3.252, 23.453], [0.87, 3.066, 19.706], [0.971, 7.21, 23.827], [9.724, 8.504, 23.455], [4.396, 1.066, 17.895], [2.722, 2.004, 21.868], [6.32, 0.355, 14.642], [4.471, 0.59, 22.353], [4.469, 5.838, 22.347], [7.319, 3.572, 17.386], [6.224, 7.25, 21.864], [4.241, 5.33, 20.055], [7.967, 1.957, 23.824], [1.176, 6.64, 18.465], [3.517, 1.592, 16.151], [3.648, 6.258, 14.474], [7.972, 7.207, 23.82], [0.97, 5.843, 22.35], [6.358, 9.517, 19.77], [0.967, 4.404, 23.88], [1.932, 6.965, 14.93], [7.567, 3.989, 15.504], [2.537, 5.055, 18.008], [4.47, 4.398, 23.874], [2.646, 3.991, 19.947], [5.902, 7.643, 18.89], [9.727, 2.006, 21.87], [2.722, 8.502, 23.453], [2.679, 10.346, 18.071], [8.053, 5.381, 20.278], [8.98, 6.177, 13.978], [1.081, 5.494, 20.246], [7.969, 4.399, 23.876], [6.006, 10.397, 18.109], [9.724, 9.976, 22.066], [8.016, 0.188, 20.263], [8.835, 3.013, 18.563], [6.22, 4.723, 22.061], [2.554, 9.383, 19.777], [0.936, 0.145, 20.231], [4.472, 7.205, 23.82], [2.72, 7.253, 21.866], [9.732, 7.256, 21.867], [1.508, 9.7, 13.472], [7.97, 5.838, 22.349], [4.694, 6.239, 16.233], [2.718, 4.726, 22.065], [7.971, 0.588, 22.353], [4.473, 9.646, 23.878], [7.97, 9.648, 23.879], [0.973, 9.652, 23.883], [4.547, 6.306, 18.262], [6.539, 5.318, 17.89], [10.296, 3.845, 13.796], [9.376, 6.278, 10.255], [5.773, 2.479, 17.238], [4.929, 5.022, 13.042], [6.47, 8.64, 13.096], [7.218, 6.416, 15.036], [7.528, 7.714, 10.876], [0.275, 1.462, 18.07], [0.209, 7.732, 13.412], [5.386, 2.65, 14.699], [8.707, 0.612, 14.056], [9.71, 9.292, 15.34], [0.801, 8.169, 19.735], [9.591, 9.771, 17.995], [2.416, 9.312, 15.703], [8.108, 8.226, 19.882]]}, "structure_after_r2SCAN": {"cell_angstrom": [10.5, 10.5, 29.0], "elements": "Si Si Si O O Si O Si O O O O O Si O Si O Si O O O Si O O Si O O O O O Si Si Si O Si Si O Si O O O O Si O Si O O O O O Si Si O O O Si Si O O O Si O O Si O O O O O O O O O O Hf O Hf Hf Hf O O Hf O O O O O O Hf Hf O Hf Hf O O Hf Hf O O Hf Hf Hf O O O Hf O Hf O Hf Hf O O O O O Hf O O Hf O O O O O O O O O O Hf O O O O O Hf O O Hf O O O Hf O Sr Sr O O O Pr O Sr Pr Sr Sr O O O Sr O", "tags": "01111111100001010101110111110010001100111110011111000000000100001001011121112222112112211221212212122121211122121112112211112121121122212122222111111111111111111", "positions_angstrom": [[6.223, 4.49, 6.485], [6.202, 4.289, 9.572], [8.41, 2.564, 10.71], [2.762, 4.142, 11.658], [8.053, 7.61, 16.627], [1.788, 5.202, 10.872], [1.028, 4.776, 9.456], [9.327, 8.681, 16.56], [4.549, 10.386, 12.756], [4.187, 0.811, 5.835], [7.568, 8.087, 5.936], [6.368, 3.982, 8.013], [7.666, 4.291, 5.737], [3.451, 7.553, 11.072], [9.73, 7.758, 7.418], [4.375, 4.093, 11.862], [4.166, 2.169, 8.029], [4.037, 1.112, 11.88], [9.373, 4.705, 7.672], [8.674, 2.521, 12.255], [0.306, 1.46, 13.48], [1.202, 0.496, 12.591], [4.89, 8.663, 6.29], [0.239, 7.925, 11.015], [7.47, 9.051, 11.828], [6.894, 5.742, 9.741], [0.702, 5.474, 12.026], [6.817, 10.127, 10.774], [3.679, 10.112, 8.128], [10.27, 10.38, 7.145], [7.44, 0.081, 9.324], [9.988, 9.17, 8.159], [6.169, 7.696, 6.745], [6.127, 0.39, 8.31], [6.363, 7.265, 9.841], [5.408, 9.602, 13.92], [9.416, 6.224, 5.388], [9.2, 7.764, 5.883], [9.477, 3.567, 9.967], [4.543, 8.559, 14.784], [2.737, 8.951, 10.715], [0.215, 7.865, 16.815], [1.137, 9.114, 10.419], [8.571, 9.499, 8.836], [10.389, 3.931, 8.684], [4.97, 7.572, 10.508], [8.37, 1.347, 9.647], [6.961, 3.255, 10.494], [2.681, 6.39, 10.255], [2.521, 1.39, 12.227], [9.216, 4.729, 6.042], [3.746, 9.859, 6.508], [6.428, 7.874, 8.369], [5.076, 3.48, 5.88], [2.205, 9.547, 5.968], [0.645, 10.102, 5.812], [0.906, 2.618, 6.142], [0.977, 9.071, 8.779], [0.717, 1.18, 5.34], [4.785, 4.412, 10.305], [3.995, 2.358, 6.409], [5.842, 6.102, 6.447], [2.51, 2.918, 6.016], [4.596, 0.791, 8.791], [4.367, 0.929, 10.332], [0.59, 2.769, 7.762], [10.373, 3.712, 5.466], [0.694, 0.046, 11.072], [10.183, 8.895, 5.117], [8.849, 9.444, 12.451], [4.775, 2.539, 12.273], [3.402, 7.169, 12.604], [9.436, 4.869, 21.84], [9.5, 5.787, 18.165], [7.547, 6.732, 18.479], [3.188, 2.769, 18.523], [0.687, 0.734, 22.133], [5.936, 8.642, 23.23], [2.432, 3.396, 23.232], [5.936, 10.116, 21.841], [0.617, 3.068, 16.188], [9.504, 4.387, 19.653], [5.936, 2.144, 21.647], [2.818, 4.284, 14.727], [2.788, 7.767, 18.386], [4.184, 2.099, 23.605], [0.686, 2.104, 23.605], [4.135, 10.447, 19.963], [2.427, 3.455, 16.453], [9.436, 3.398, 23.232], [2.437, 10.119, 21.846], [9.402, 9.466, 19.815], [5.933, 3.395, 23.232], [0.618, 3.174, 19.517], [0.686, 7.352, 23.606], [9.439, 8.647, 23.234], [4.153, 1.116, 17.846], [2.436, 2.146, 21.647], [6.225, 0.298, 14.616], [4.186, 0.732, 22.132], [4.184, 5.981, 22.126], [7.048, 3.649, 17.297], [5.939, 7.393, 21.643], [3.961, 5.463, 19.91], [7.682, 2.1, 23.603], [0.917, 6.72, 18.24], [3.336, 1.641, 16.058], [3.433, 6.224, 14.378], [7.687, 7.35, 23.599], [0.685, 5.986, 22.129], [6.091, 9.561, 19.589], [0.682, 4.546, 23.659], [1.766, 6.996, 14.864], [7.278, 4.058, 15.409], [2.291, 5.131, 17.836], [4.184, 4.541, 23.653], [2.373, 4.094, 19.779], [5.632, 7.725, 18.674], [9.442, 2.149, 21.649], [2.437, 8.645, 23.232], [2.372, 10.46, 17.92], [7.814, 5.52, 20.068], [8.757, 6.204, 13.376], [0.798, 5.614, 20.039], [7.684, 4.542, 23.655], [5.733, 10.396, 17.917], [9.438, 10.119, 21.845], [7.736, 0.253, 20.05], [8.592, 3.09, 18.408], [5.935, 4.866, 21.84], [2.257, 9.461, 19.595], [0.642, 0.222, 20.033], [4.187, 7.348, 23.599], [2.435, 7.396, 21.645], [9.447, 7.398, 21.646], [1.533, 9.656, 13.422], [7.685, 5.981, 22.128], [4.478, 6.136, 16.098], [2.433, 4.869, 21.844], [7.686, 0.731, 22.132], [4.188, 9.789, 23.657], [7.684, 9.791, 23.658], [0.688, 9.795, 23.662], [4.29, 6.373, 18.104], [6.22, 5.332, 17.864], [10.644, 3.787, 13.722], [9.197, 5.998, 10.875], [5.57, 2.482, 17.18], [5.022, 4.976, 13.075], [6.445, 8.61, 13.042], [6.96, 6.278, 14.575], [7.546, 7.751, 10.843], [0.015, 1.51, 17.929], [0.07, 7.821, 13.385], [5.242, 2.552, 14.676], [8.585, 0.74, 13.973], [9.503, 9.332, 15.128], [0.526, 8.249, 19.506], [9.286, 9.796, 17.788], [2.36, 9.327, 15.647], [7.834, 8.276, 19.653]]}, "notes_on_the_results": {"known_limit": "Where our DFT code holds a lanthanide's 4f shell in the core, it uses pslibrary's PAW files with an added f projector. That projector was set by agreement with VASP, so a repeat in VASP isn't wholly independent. "}, "run_times": ["melt and quench of 2 cells with the learned potential PET-MAD, 64 runs (161 atoms): 2,069 to 5,123 s each on 4 vCPUs (AMD EPYC, Intel Xeon).", "r²SCAN relaxation in our DFT code, 127 runs (161 atoms): 134 to 1,292 s each on 16 vCPUs (AMD EPYC, Intel Xeon).", "HSE06 single point in our DFT code, 4 runs (161 atoms): 418 to 782 s each on 16 vCPUs (AMD EPYC, Intel Xeon)."]}